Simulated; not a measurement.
{"formula": "Y2MnHfO6", "space_group": "P2_1/c", "property": "orbital make-up of the electronic states", "method": {"name": "r²SCAN+U (U = 1.7 eV on Mn), with Löwdin's projections of the states", "program": "our DFT code", "known_error": "In our tests on eleven compounds of Cr to Ni, VASP's U, which acts on other orbitals than our DFT code's, gave the d states 1 to 9 points more of the valence edge, in one made the lowest empty state another band's, and moved the d states' centre up by up to 0.4 eV and the anion's p down by up to 0.6 in the five where those were compared, while another choice of orbitals often changes a share by 10 to 60% of itself."}, "notes": ["Our DFT code projects the states on free atoms' orbitals, made orthogonal by Löwdin's method, and our own script averages over energy, so counts and shares are approximate.", "A shell's centre is the mean energy of the middle 80% of its filled states, over all its element's atoms, and its marks are the means around their 10% and 90% points. Its count includes its share of the bonds, so a formally empty shell has one too.", "What a shell has below the lowest energy that is counted, as in the 2s bands of N, O and F, is left out, so its count can be short.", "Energies are from the valence-band top, and states are counted down to −12 eV. A shell may have gaps between its marks, so its centre is a mean and needn't be a level. Weight in a distant band can pull a mark far out, and the centre too.", "The U lowers the filled states of the shell that it acts on and raises the empty ones, so these figures depend on its size.", "The shares of the highest filled and the lowest empty state are means over any states that are degenerate with them. Those within 0.3 eV can differ, since a flatter band nearby can outweigh that state.", "The rest of the states lies in shells that aren't named, such as most elements' outer s, or in no orbital, as between the atoms. Most metals' empty p shells aren't projected on, so their neighbours' counts and shares take in part of that weight.", "The d shell of Y is wide enough to take in part of the neighbours' states, so its weight in the filled states can be too high.", "These states are calculated without spin–orbit coupling, which would split Hf 5d.", "The remaining notes are on the crystal's structure and ground state.", "In our tests on oxides of divalent Mn or Ni, the gap in r²SCAN with a U was mostly too narrow, by up to 1.8 eV.", "r²SCAN+U can choose the wrong magnetic order, or give one to a crystal that really has none."], "structure": {"cell": {"a": 5.441, "b": 5.735, "c": 9.631, "beta": 122.97}, "sites": [["Y", "4e", 0.2187, 0.0626, 0.7432], ["Mn", "2a", 0, 0, 0], ["Hf", "2d", 0.5, 0, 0.5], ["O", "4e", 0.1319, 0.1892, 0.437], ["O", "4e", 0.2322, 0.7045, 0.4182], ["O", "4e", 0.4014, 0.0675, 0.2616]], "relaxed_in": "r²SCAN+U (U = 1.7 eV on Mn)", "starting_structure": "a calculated one from the Open Quantum Materials Database"}, "values": {"filled_shells": {"Y 4d": {"electrons_per_atom": 1.2, "centre_eV": -4.14, "lower_mark_eV": -5.5, "upper_mark_eV": -2.6}, "Mn 3d": {"electrons_per_atom": 5.2, "centre_eV": -2.53, "lower_mark_eV": -5.0, "upper_mark_eV": -0.3}, "Hf 5d": {"electrons_per_atom": 1.7, "centre_eV": -4.6, "lower_mark_eV": -5.6, "upper_mark_eV": -2.9}, "O 2p": {"electrons_per_atom": 5.0, "centre_eV": -3.6, "lower_mark_eV": -5.3, "upper_mark_eV": -2.1}}, "shares_within_0.3_eV_of_the_valence_band_top_percent": {"Mn 3d": 53, "O 2p": 37, "Hf 5d": 3, "Y 4d": 2, "the rest": 5}, "shares_within_0.3_eV_of_the_conduction_band_bottom_percent": {"Y 4d": 35, "Hf 5d": 33, "Mn 3d": 16, "O 2p": 10, "the rest": 6}, "shares_of_the_highest_filled_state_percent": {"Mn 3d": 52, "O 2p": 40, "Y 4d": 2, "Hf 5d": 2, "the rest": 5}, "shares_of_the_lowest_empty_state_percent": {"Y 4d": 46, "Hf 5d": 40, "O 2p": 7, "the rest": 7}}, "ground_state": {"method": "r²SCAN+U", "program": "our DFT code", "energy_above_hull_meV_per_atom": 42, "magnetic_order": "antiferromagnetic"}, "run_times": {"this_property": ["Our DFT code, r²SCAN+U single point with density of states (40 atoms, 45 k-points, 350-point k-mesh for the density of states, spin-polarised): 5.5 min on 16 vCPUs (AMD EPYC)."]}}